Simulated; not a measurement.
{"material": "amorphous SiO₂/largely crystalline HfO₂ with an oxide layer of 50% La and 50% Tm", "family": "dipole layers between amorphous silica and largely crystalline hafnia", "design": {"dopant": "La", "codopant": "Tm", "share": 50}, "added_cations_1e14_per_cm2": {"La": 3.63, "Tm": 3.63}, "method": "Learned potentials made this structure. NEP89 quenched the two films, and PET-MAD relaxed them, and then, with every mass set to 25 u, melted the middle of the stack at 5000 K, held it at 3200 K for 4.5 ps, cooled it to 1400 K in 9 ps and then to 100 K, and relaxed it. r²SCAN in our DFT code at 500 eV (PAW, Γ point, dipole correction) then relaxed it for up to 12 steps, towards 0.12 eV/Å. Atoms tagged 0 stayed where the potentials put them, and those tagged 2 moved as one body. The undoped stacks' and crystalline oxides' values were calculated beforehand in our DFT code, with the same PAW files. A threshold shift is the vacuum step of a blank, which is the same stack with a layer of HfO₂, less this stack's. The learned potential is poor for open 4f shells, so it melted Lu in place of Tm, and only the DFT relaxation tells the two apart. There Tm is trivalent, with its 4f electrons held in the core, so their levels are left out of the gap.", "check_against_measurements": "This method missed its check: for six elements, differences between mean shifts were 0.32 V off, where 0.25 was allowed and predicting no change gives 0.44. That supports a large change's direction, and not its size. The other quantities are unchecked. No measured shift was compared for Tm.", "limits": "There is no silicon channel, gate metal or fixed charge, and the layer was put at the interface by hand. The potentials have no explicit long-range electrostatics. PET-MAD's energies favour large dipoles more than r²SCAN's do, so it probably exaggerates differences between layers. The slab's free faces can set its gap. The melt's height is fixed by an assumed volume for each oxide, which the added thickness mostly repeats.", "note": "This is one small glass. Its step scatters from glass to glass by 0.6 to 1.2 V, depending on the layer, so only the mean of many is a prediction. A state's shares are as our DFT code divides it among the atoms, and another division would give other shares.", "caution": "Some of these results are doubtful; see the notes after them.", "zero_of_the_shifts": "The blank only adds HfO₂ to HfO₂, which should shift nothing, yet its vacuum step lies 0.26 ± 0.05 V from that of the stack with no layer, for an unknown cause. So the zero of these shifts is unsure by about that much, and those from the blank were mostly more negative than the measured ones.", "threshold_shift_of_all_cells_V": {"mean": -0.441, "standard_error": 0.075, "cells": 128, "mean_from_the_stack_with_no_layer": -0.177}, "r2SCAN": {"vacuum_step_hafnia_less_silica_eV": -1.655, "slab_gap_eV": 4.06, "highest_filled_state_shares": {"Si": 0.02, "O": 0.95, "Hf": 0.0, "Tm": 0.02, "La": 0.01}, "lowest_empty_state_shares": {"Si": 0.0, "O": 0.4, "Hf": 0.6, "Tm": 0.0, "La": 0.0}, "threshold_shift_V": 0.389, "largest_force_left_eV_per_angstrom": 0.105, "dopants": {"La": {"effective_coordination_number": 5.1, "oxygen_bond_angstrom": 2.415, "share_of_its_oxygens_on_Si": 0.48, "share_of_its_oxygens_on_Hf": 0.62}, "Tm": {"effective_coordination_number": 5.1, "oxygen_bond_angstrom": 2.194, "share_of_its_oxygens_on_Si": 0.59, "share_of_its_oxygens_on_Hf": 0.45}}, "Si_O_Si_bridges": 40, "oxygens_on_one_Si": 16, "O_O_bonds": 0}, "structure_from_the_learned_potentials": {"cell_angstrom": [10.5, 10.5, 29.0], "elements": "Si O Si O O O O O O Si O O Si O O O Si O O O Si O O O Si O O O O O Si O Si Si Si Si Si Si O O O O O Si Si O O O Si O O Si O Si Si O O Si O Si O O O O Si O O O O O Si O O O O Hf O O O O Hf O O Hf O Hf Hf O O O O O Hf O Hf O Hf O Hf Hf Hf O Hf O Hf O Hf O Hf O O Hf O O Hf O Hf O O O O O O Hf Hf Hf Hf O O O O Hf O O O O O O O O O Hf O O Tm O Tm O O Tm Tm La O O O O O La O O La O La O", "tags": "11010110011110111000000011111010111100011100100100101001100110111001000112222112122212121111211211121212221122211211221112111221122222221111221211111111111111111111", "positions_angstrom": [[1.897, 4.355, 14.826], [9.44, 7.487, 12.991], [9.562, 9.841, 6.358], [1.828, 0.935, 14.001], [8.583, 8.67, 5.75], [6.566, 4.913, 14.936], [9.356, 3.503, 10.618], [3.155, 3.699, 7.914], [9.185, 4.072, 5.654], [4.427, 6.962, 10.406], [3.054, 0.182, 9.796], [0.713, 2.699, 12.244], [7.045, 8.02, 9.635], [2.905, 9.26, 7.646], [4.134, 8.265, 9.504], [6.699, 3.593, 10.195], [2.789, 9.139, 9.262], [1.441, 1.63, 7.349], [7.373, 2.01, 5.833], [2.531, 6.176, 7.363], [7.741, 3.559, 6.285], [5.068, 5.57, 7.643], [2.299, 7.861, 5.423], [6.284, 1.317, 8.105], [0.461, 3.658, 10.91], [1.269, 3.0, 9.652], [8.247, 7.752, 10.721], [7.46, 3.037, 12.574], [7.083, 0.147, 12.435], [8.574, 0.166, 7.375], [6.769, 0.371, 10.865], [7.752, 3.458, 7.94], [3.816, 0.584, 11.137], [7.109, 2.443, 9.047], [7.942, 3.894, 11.3], [6.601, 0.639, 13.956], [7.122, 0.737, 6.848], [2.515, 6.272, 5.746], [0.587, 4.054, 7.369], [0.874, 5.162, 11.227], [6.326, 9.746, 14.785], [3.636, 5.652, 9.773], [2.121, 0.061, 5.445], [1.067, 1.28, 5.78], [8.136, 6.979, 12.176], [4.037, 5.784, 5.269], [10.129, 0.573, 5.446], [1.59, 8.462, 10.071], [3.575, 5.255, 8.198], [0.416, 9.106, 6.87], [9.054, 5.655, 15.346], [7.108, 8.424, 6.449], [5.214, 4.987, 12.666], [5.492, 5.781, 6.083], [1.964, 9.177, 6.32], [6.546, 9.51, 10.055], [5.332, 1.229, 10.817], [1.657, 3.068, 8.085], [7.347, 8.009, 8.009], [5.805, 5.833, 13.864], [6.03, 6.843, 10.131], [6.373, 9.893, 6.29], [8.164, 5.398, 11.841], [3.898, 7.219, 11.904], [2.042, 2.179, 13.04], [0.985, 2.749, 5.071], [1.237, 5.369, 5.198], [7.808, 1.343, 10.075], [6.233, 7.219, 5.817], [6.572, 4.59, 5.757], [0.334, 4.105, 5.768], [6.748, 7.108, 13.154], [2.568, 8.403, 14.284], [2.343, 8.155, 22.108], [0.58, 3.222, 23.923], [4.092, 7.041, 22.395], [5.838, 5.635, 21.909], [0.514, 1.154, 20.149], [4.086, 1.552, 20.264], [7.596, 0.415, 23.86], [5.761, 0.239, 19.741], [4.088, 3.226, 23.922], [0.586, 0.412, 23.866], [4.086, 1.79, 22.397], [5.792, 1.53, 18.14], [0.592, 7.038, 22.402], [9.452, 5.28, 19.878], [7.584, 3.224, 23.919], [7.736, 4.223, 19.774], [0.677, 4.338, 19.552], [9.54, 9.019, 18.79], [6.016, 4.19, 17.965], [9.334, 4.374, 23.497], [7.944, 8.102, 16.603], [5.806, 5.344, 19.737], [2.33, 0.378, 21.912], [9.18, 0.26, 19.778], [2.48, 6.643, 18.234], [7.416, 2.698, 18.376], [2.334, 4.373, 23.497], [2.408, 0.466, 19.638], [5.836, 2.906, 22.102], [0.596, 7.745, 18.388], [4.085, 5.665, 23.863], [0.582, 1.788, 22.395], [4.098, 8.473, 23.923], [7.645, 8.082, 18.776], [1.702, 9.323, 18.655], [5.837, 4.375, 23.491], [7.592, 8.474, 23.921], [5.842, 8.158, 22.1], [4.275, 8.086, 18.507], [0.593, 6.832, 20.254], [9.335, 5.634, 21.916], [2.343, 5.419, 19.843], [9.79, 9.807, 15.576], [9.345, 9.626, 23.492], [9.346, 8.156, 22.108], [5.956, 6.74, 18.254], [3.956, 4.301, 19.524], [0.888, 7.67, 16.371], [0.597, 8.471, 23.929], [7.513, 9.566, 20.178], [2.78, 6.91, 15.688], [8.01, 10.158, 16.233], [7.587, 1.79, 22.391], [5.845, 9.623, 23.492], [7.55, 6.738, 20.303], [6.009, 9.269, 18.232], [5.839, 0.381, 21.909], [7.583, 5.667, 23.869], [7.592, 7.041, 22.396], [4.089, 0.415, 23.865], [2.333, 2.902, 22.111], [9.34, 0.381, 21.905], [2.328, 5.63, 21.913], [4.04, 9.582, 19.806], [8.469, 0.831, 17.872], [4.181, 6.772, 20.242], [2.57, 1.225, 17.779], [0.586, 5.663, 23.874], [2.343, 9.624, 23.497], [7.612, 1.606, 20.219], [9.334, 2.908, 22.103], [9.621, 7.578, 15.135], [4.666, 6.686, 14.705], [5.214, 2.993, 12.388], [3.612, 8.495, 16.695], [1.595, 5.864, 14.245], [7.472, 5.563, 16.722], [4.623, 8.568, 13.559], [8.938, 3.471, 14.629], [4.013, 9.952, 12.196], [8.384, 3.585, 16.927], [3.182, 1.939, 11.829], [2.806, 3.453, 13.763], [0.65, 3.442, 15.184], [1.716, 10.186, 15.874], [2.878, 4.762, 16.097], [7.83, 1.221, 14.884], [1.413, 7.196, 11.987], [5.358, 1.64, 13.947], [3.983, 3.005, 17.533], [9.211, 6.449, 18.275]]}, "structure_after_r2SCAN": {"cell_angstrom": [10.5, 10.5, 29.0], "elements": "Si O Si O O O O O O Si O O Si O O O Si O O O Si O O O Si O O O O O Si O Si Si Si Si Si Si O O O O O Si Si O O O Si O O Si O Si Si O O Si O Si O O O O Si O O O O O Si O O O O Hf O O O O Hf O O Hf O Hf Hf O O O O O Hf O Hf O Hf O Hf Hf Hf O Hf O Hf O Hf O Hf O O Hf O O Hf O Hf O O O O O O Hf Hf Hf Hf O O O O Hf O O O O O O O O O Hf O O Tm O Tm O O Tm Tm La O O O O O La O O La O La O", "tags": "11010110011110111000000011111010111100011100100100101001100110111001000112222112122212121111211211121212221122211211221112111221122222221111221211111111111111111111", "positions_angstrom": [[2.2, 4.242, 14.7], [9.688, 7.398, 12.809], [9.562, 9.841, 6.358], [2.054, 0.864, 13.873], [8.583, 8.67, 5.75], [6.788, 4.792, 14.737], [9.428, 3.39, 10.591], [3.155, 3.699, 7.914], [9.185, 4.072, 5.654], [4.561, 6.913, 10.343], [3.248, 0.103, 9.756], [0.809, 2.633, 12.234], [7.132, 7.982, 9.621], [2.905, 9.26, 7.646], [4.274, 8.18, 9.381], [6.755, 3.543, 10.19], [2.93, 9.078, 9.236], [1.441, 1.63, 7.349], [7.373, 2.01, 5.833], [2.531, 6.176, 7.363], [7.741, 3.559, 6.285], [5.068, 5.57, 7.643], [2.299, 7.861, 5.423], [6.284, 1.317, 8.105], [0.517, 3.585, 10.893], [1.325, 2.934, 9.648], [8.394, 7.695, 10.614], [7.572, 2.971, 12.535], [7.26, 0.158, 12.398], [8.574, 0.166, 7.375], [6.913, 0.349, 10.836], [7.752, 3.458, 7.94], [3.994, 0.534, 11.084], [7.147, 2.41, 9.032], [8.018, 3.827, 11.256], [6.798, 0.632, 13.92], [7.122, 0.737, 6.848], [2.515, 6.272, 5.746], [0.587, 4.054, 7.369], [0.919, 5.079, 11.217], [6.544, 9.709, 14.704], [3.672, 5.637, 9.776], [2.121, 0.061, 5.445], [1.067, 1.28, 5.78], [8.348, 6.91, 12.052], [4.037, 5.784, 5.269], [10.129, 0.573, 5.446], [1.753, 8.411, 10.072], [3.575, 5.255, 8.198], [0.416, 9.106, 6.87], [9.322, 5.496, 15.047], [7.108, 8.424, 6.449], [5.425, 4.984, 12.474], [5.492, 5.781, 6.083], [1.964, 9.177, 6.32], [6.643, 9.456, 10.101], [5.49, 1.219, 10.797], [1.657, 3.068, 8.085], [7.347, 8.009, 8.009], [6.05, 5.765, 13.7], [6.156, 6.769, 10.096], [6.373, 9.893, 6.29], [8.313, 5.33, 11.745], [4.092, 7.231, 11.838], [2.201, 2.113, 12.922], [0.985, 2.749, 5.071], [1.237, 5.369, 5.198], [7.919, 1.301, 9.99], [6.233, 7.219, 5.817], [6.572, 4.59, 5.757], [0.334, 4.105, 5.768], [6.99, 7.068, 13.061], [2.799, 8.29, 14.162], [2.7, 7.919, 21.814], [0.937, 2.986, 23.629], [4.449, 6.806, 22.1], [6.194, 5.399, 21.615], [0.877, 0.988, 19.89], [4.473, 1.359, 19.974], [7.953, 0.179, 23.566], [6.127, 0.056, 19.452], [4.445, 2.99, 23.627], [0.943, 0.177, 23.572], [4.442, 1.555, 22.102], [6.2, 1.309, 17.816], [0.949, 6.803, 22.107], [9.803, 5.077, 19.578], [7.94, 2.988, 23.625], [8.086, 4.024, 19.508], [1.022, 4.135, 19.262], [9.884, 8.854, 18.507], [6.382, 3.984, 17.688], [9.691, 4.138, 23.202], [8.255, 7.926, 16.361], [6.137, 5.119, 19.445], [2.687, 0.142, 21.617], [9.55, 0.086, 19.496], [2.829, 6.486, 17.938], [7.802, 2.518, 18.093], [2.69, 4.138, 23.202], [2.773, 0.302, 19.366], [6.192, 2.67, 21.807], [0.933, 7.582, 18.176], [4.441, 5.429, 23.568], [0.938, 1.552, 22.1], [4.455, 8.238, 23.629], [8.004, 7.893, 18.524], [2.02, 9.162, 18.47], [6.194, 4.139, 23.196], [7.948, 8.238, 23.627], [6.199, 7.922, 21.805], [4.64, 7.907, 18.259], [0.95, 6.605, 19.984], [9.692, 5.398, 21.621], [2.694, 5.198, 19.531], [10.044, 9.665, 15.307], [9.702, 9.391, 23.198], [9.702, 7.92, 21.813], [6.302, 6.541, 17.994], [4.289, 4.096, 19.167], [1.187, 7.576, 16.19], [0.953, 8.235, 23.634], [7.884, 9.383, 19.896], [3.073, 6.777, 15.567], [8.302, 10.009, 16.033], [7.944, 1.554, 22.096], [6.201, 9.388, 23.197], [7.905, 6.528, 20.02], [6.367, 9.079, 17.975], [6.196, 0.146, 21.615], [7.94, 5.431, 23.574], [7.948, 6.805, 22.101], [4.445, 0.179, 23.57], [2.69, 2.666, 21.817], [9.697, 0.145, 21.61], [2.685, 5.394, 21.619], [4.398, 9.402, 19.533], [8.891, 0.695, 17.615], [4.516, 6.549, 19.958], [2.939, 1.052, 17.508], [0.943, 5.427, 23.579], [2.7, 9.388, 23.202], [7.966, 1.41, 19.935], [9.691, 2.673, 21.808], [9.937, 7.429, 14.938], [4.922, 6.591, 14.575], [5.289, 2.963, 12.39], [3.948, 8.394, 16.486], [1.84, 5.747, 14.162], [7.791, 5.409, 16.48], [4.878, 8.517, 13.487], [9.302, 3.317, 14.39], [4.232, 9.962, 12.193], [8.777, 3.464, 16.703], [3.295, 1.886, 11.69], [3.068, 3.384, 13.564], [1.0, 3.286, 15.079], [1.98, 10.037, 15.7], [3.242, 4.619, 15.914], [8.076, 1.162, 14.8], [1.622, 7.089, 11.915], [5.55, 1.634, 14.004], [4.413, 2.768, 17.127], [9.572, 6.286, 18.005]]}, "notes_on_the_results": {"known_limit": "Where our DFT code holds a lanthanide's 4f shell in the core, it uses pslibrary's PAW files with an added f projector. That projector was set by agreement with VASP, so a repeat in VASP isn't wholly independent. "}, "run_times": ["melt and quench of 2 cells with the learned potential PET-MAD, 64 runs (164 atoms): 2,121 to 5,505 s each on 4 vCPUs (AMD EPYC, Intel Xeon).", "r²SCAN relaxation in our DFT code, 128 runs (164 atoms): 119 to 1,366 s each on 16 vCPUs (AMD EPYC, Intel Xeon).", "HSE06 single point in our DFT code, 4 runs (164 atoms): 464 to 1,400 s each on 16 vCPUs (AMD EPYC, Intel Xeon)."]}